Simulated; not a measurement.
{"formula": "TlBaVS4", "space_group": "P2_1/m", "property": "refractive index and optical absorption", "method": {"name": "r²SCAN+rVV10 by independent particles, moved to HSE06's gap, without excitons, local fields, phonons or spin–orbit coupling", "program": "dft", "known_error": "In our tests on 54 crystals with direct gaps over 1.2 eV, it missed the refractive index measured below the gap by 3% on average, while Abbe numbers were about a quarter too high, and absorption near the edge was often only half the measured."}, "notes": ["If p, d or f levels of Tl form a band edge, spin–orbit coupling mixes them, which can brighten a weak or forbidden transition, though not one that parity forbids, and can shrink the spread between polarisations.", "The onsets share the error of HSE06's gap. We have no test on such crystals, and in our tests on other compounds of early transition metals HSE06 was usually wider than the measured gap, mostly an edge of absorption, by 0.4 to 1.0 eV.", "Coordinates of k are in the reciprocal axes of the conventional cell.", "The remaining notes are on the crystal's structure and ground state.", "The gap in r²SCAN+rVV10 is typically 20 to 30% too narrow, by our tests."], "values": {"refractive_index_at_long_wavelengths": 2.51, "electronic_permittivity": 6.29, "refractive_index_at_589_nm": 2.77, "refractive_index_at_589_nm_by_polarisation": {"at 48° from c": 2.68, "at 30° from a": 2.8, "along b": 2.82}, "birefringence_at_long_wavelengths": 0.077, "birefringence_at_589_nm": 0.138, "abbe_number": null, "onset_of_direct_absorption_at_1_per_μm_eV": 2.65, "onset_above_band_gap_eV": 0.21, "onset_of_direct_absorption_at_10_per_μm_eV": 2.87, "direct_absorption_at_589_nm_per_μm": 0, "efficiency_of_an_ideal_solar_cell_0.5_μm_thick_by_direct_absorption_percent": 9.0}, "structure": {"cell": {"a": 6.699, "b": 6.687, "c": 8.938, "beta": 108.2}, "sites": [["Tl", "2e", 0.1961, 0.25, 0.425], ["Ba", "2e", 0.2774, 0.25, 0.9676], ["V", "2e", 0.682, 0.25, 0.7819], ["S", "2e", 0.8363, 0.25, 0.0347], ["S", "2e", 0.9023, 0.25, 0.6544], ["S", "4f", 0.5205, 0.0034, 0.2785]], "relaxed_in": "r²SCAN+rVV10", "starting_structure": "a calculated one from the Alexandria database"}, "ground_state": {"method": "r²SCAN+rVV10", "program": "dft", "energy_above_hull_meV_per_atom": 0, "magnetic_order": "none"}, "notes_on_the_results": {"notes": ["Every transition is moved up by 0.70 eV, which makes the least direct gap 2.58 eV, as in HSE06. The band gap in HSE06 is 2.44 eV, and without phonons nothing is absorbed between the two.", "The transition across r²SCAN+rVV10's least direct gap, at a point near k = (0.16, 0, 0.03), is forbidden or nearly so: its Kane energy 2|p|²/m is under 0.01 eV. The first transition at that point whose mean Kane energy is 1 eV or more lies 0.88 eV higher.", "Some polarisation reaches 1 per μm at 2.61 eV, and at 2.78 eV all of them do, a spread of 0.16 eV. The first polarisation lies at 35° from a and the last at 51° from a, 86° apart.", "Up to 10 eV, the mean ε₂, smoothed by 0.1 eV, has peaks of 8.2 at 4.5 eV, 7.8 at 5.8 eV and 6.9 at 6.5 eV.", "The mean index rises by 0.3263 from 656 to 486 nm, for an Abbe number of 5.4, which doesn't count, since the crystal absorbs at or near those wavelengths.", "Sunlight (AM1.5G) offers 6.9 mA/cm² above the band gap of 2.44 eV, of which a film 500 nm thick on a mirror, with no reflection at its front, absorbs 4.6 by direct transitions. With only the radiative loss of a perfect absorber with that gap, a film's efficiency would be 9.0%."]}, "run_times": {"this_property": ["HSE06 single point with band energies (14 atoms, 24 k-points, bands at 7 k-points): 22 s on 16 vCPUs (Intel Xeon).", "r²SCAN+rVV10 single point with independent-particle optics (14 atoms, 54 k-points, 149 bands, k·p interpolation between the k-points): 2.0 min on 4 vCPUs (Intel Xeon).", "r²SCAN+rVV10 single point with independent-particle optics (14 atoms, 54 k-points, 1 k-point for the optics, 46 empty bands): 63 s on 4 vCPUs (Intel Xeon).", "Together these used 18 vCPU-minutes."]}}